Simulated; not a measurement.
{"formula": "C3H12N12O2", "space_group": "P-1", "property": "effective masses", "method": {"name": "r²SCAN+rVV10 without spin–orbit coupling or phonons, as the bare bands' conductivity masses, averaged over each edge's carriers at 300 K", "program": "The DFT code and BoltzTraP2 26.3.1"}, "notes": ["A carrier's mass is the harmonic mean over directions.", "The distance to the next band is the least at one k-point, among the states within 0.1 eV of the edge.", "A density-of-states mass gives the effective density of states at 300 K, and can lie under the conductivity mass where a band isn't parabolic.", "Values are capped at 50 mₑ. A heavier mass is only rough, and the interpolation's noise can make it far too light.", "Coordinates of k are in the reciprocal axes of the conventional cell.", "The remaining notes are on the crystal's structure and ground state.", "In a crystal of molecules, the gap in r²SCAN+rVV10 was typically 35 to 45% narrower than by G₀W₀ in our tests."], "caution": "Some of these results are doubtful; see the notes after them.", "values": {"electron_mass_mₑ": 10, "electron_masses_by_direction_mₑ": {"at 6° from b": 4.4, "at 12° from the normal to the bc plane": 18, "at 7° from the normal to the ab plane": "over 50"}, "electron_density_of_states_mass_mₑ": 9.0, "effective_density_of_conduction_states_at_300_K_per_cm3": 6.7e+20, "conduction_bottom_at": "zone-boundary point k = (0.5, −0.5, 0)", "distance_to_the_next_conduction_band_eV": 0.03, "hole_mass_mₑ": 11, "hole_masses_by_direction_mₑ": {"at 24° from the normal to the ac plane": 5.1, "at 18° from [1−11]": 21, "at 22° from [10−1]": 44}, "hole_density_of_states_mass_mₑ": 11, "effective_density_of_valence_states_at_300_K_per_cm3": 9.5e+20, "valence_top_at": "near k = (0.18, 0.06, −0.18)", "distance_to_the_next_valence_band_eV": 0.0}, "structure": {"cell": {"a": 6.644, "b": 7.54, "c": 10.806, "alpha": 97.2, "beta": 104.71, "gamma": 104.07}, "sites": [["C", "2i", 0.0769, 0.2899, 0.4981], ["C", "2i", 0.2403, 0.1983, 0.9909], ["C", "2i", 0.2783, 0.6709, 0.0456], ["H", "2i", 0.0062, 0.2605, 0.2225], ["H", "2i", 0.1009, 0.3838, 0.6853], ["H", "2i", 0.102, 0.1342, 1.0229], ["H", "2i", 0.1709, 0.1237, 0.2487], ["H", "2i", 0.1876, 0.9217, 0.6125], ["H", "2i", 0.266, 0.9474, 0.4066], ["H", "2i", 0.2211, 0.1278, 0.8926], ["H", "2i", 0.3226, 0.3901, 0.4238], ["H", "2i", 0.3716, 0.7941, 0.473], ["H", "2i", 0.3893, 0.1944, 0.0596], ["H", "2i", 0.3921, 0.6525, 0.6796], ["H", "2i", 0.4716, 0.4697, 0.7158], ["O", "2i", 0.4229, 0.1678, 0.7249], ["O", "2i", 0.4508, 0.0727, 0.2778], ["N", "2i", 0.0649, 0.1787, 0.2828], ["N", "2i", 0.119, 0.8291, 0.5258], ["N", "2i", 0.158, 0.4444, 0.881], ["N", "2i", 0.1647, 0.4127, 0.6111], ["N", "2i", 0.1818, 0.2871, 0.4079], ["N", "2i", 0.1765, 0.622, 0.9148], ["N", "2i", 0.2291, 0.8206, 0.4318], ["N", "2i", 0.246, 0.3905, 0.9873], ["N", "2i", 0.3024, 0.8481, 0.1062], ["N", "2i", 0.3239, 0.5248, 0.0935], ["N", "2i", 0.3835, 0.5189, 0.6428], ["N", "2i", 0.4455, 0.9132, 0.2206]], "relaxed_in": "r²SCAN+rVV10", "starting_structure": "a measured one from the Crystallography Open Database"}, "ground_state": {"method": "r²SCAN+rVV10", "program": "dft", "energy_above_hull_meV_per_atom": 370, "magnetic_order": "none"}, "notes_on_the_results": {"notes": ["Electrons, whose edge lies at the zone-boundary point k = (0.5, −0.5, 0): 4.36 mₑ at 6° from b, 17.9 at 12° from the normal to the bc plane and 110 at 7° from the normal to the ab plane, with a harmonic mean of 10.2. Their density-of-states mass, with all bands and valleys, is 8.96 mₑ. At the edge's own wavevector, the next band lies 0.18 eV higher. Among the states within 0.1 eV of the edge, that vertical distance falls to about 0.03 eV.", "HSE06 puts the valence top at zone-boundary point k = (0.5, 0, −0.5), so the holes' masses may differ from these.", "The remaining notes are on the crystal's structure and ground state.", "Its volume ends 5% smaller than in the measured structure from which it began. The calculation leaves out thermal and zero-point expansion."], "on_the_method": {"known_error": "We have no test on crystals of molecules or on bands as narrow as its electrons' and holes', whose masses depend strongly on the functional, and whose real carriers often hop as small polarons."}}, "run_times": {"this_property": ["r²SCAN+rVV10 single point with band energies, 5 runs (58 atoms, 24 k-points): from 16 s (bands at 2 k-points) to 86 s (bands at 320 k-points) on 16 vCPUs (Intel Xeon), summing to 4.6 min.", "BoltzTraP2, band interpolation and Boltzmann transport (58 atoms, 10 bands, 314 irreducible k-points): 4 s on 4 vCPUs (AMD EPYC).", "Together these used 74 vCPU-minutes."]}}